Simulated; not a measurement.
{"formula": "Na3Ce2AgSe6", "space_group": "C2/m", "property": "orbital make-up of the electronic states", "method": {"name": "r²SCAN+rVV10, with Löwdin's projections of the states", "program": "our DFT code", "known_error": "In our tests on 61 crystals, our DFT code and VASP agreed within 0.05 eV on a centre and 1 point on a share nine times in ten, but another choice of orbitals often changes a share by 10 to 60% of itself, and typically moves a centre by 0.1 eV, or by 0.3 for an early metal's d and 0.7 for a metal's p."}, "notes": ["Our DFT code projects the states on free atoms' orbitals, made orthogonal by Löwdin's method, and our own script averages over energy, so counts and shares are approximate.", "A shell's centre is the mean energy of the middle 80% of its filled states, over all its element's atoms, and its marks are the means around their 10% and 90% points. Its count includes its share of the bonds, so a formally empty shell has one too.", "Energies are from the valence-band top, and states are counted down to −12 eV, or −17 for Ce 5d and Se 4p. A shell may have gaps between its marks, so its centre is a mean and needn't be a level. Weight in a distant band can pull a mark far out, and the centre too.", "The shares of the highest filled and the lowest empty state are means over any states that are degenerate with them. Those within 0.3 eV can differ, since a flatter band nearby can outweigh that state.", "The rest of the states lies in shells that aren't named, such as most elements' outer s, or in no orbital, as between the atoms. Most metals' empty p shells aren't projected on, so their neighbours' counts and shares take in part of that weight.", "The d shell of Ce is wide enough to take in part of the neighbours' states, so its weight in the filled states can be too high.", "These states are calculated without spin–orbit coupling, which would split Ce 4f and Se 4p.", "The remaining notes are on the crystal's structure and ground state.", "r²SCAN leaves the 4f electron of trivalent Ce at the Fermi level, which can make an insulator a metal. A partly filled 4f shell has several states in r²SCAN, and a calculation can end in one that is up to 0.1 eV per atom above the lowest.", "r²SCAN+rVV10 puts Cu's and Ag's filled d levels too high, so such a compound's gap is typically 0.6 to 1.1 eV too narrow, and can close."], "caution": "The crystal's structure or ground state is in some doubt; see the notes after the results.", "structure": {"cell": {"a": 7.162, "b": 12.384, "c": 7.244, "beta": 109.2}, "sites": [["Na", "2a", 0, 0, 0], ["Na", "4g", 0, 0.3386, 0], ["Ag", "2d", 0, 0.5, 0.5], ["Ce", "4h", 0, 0.1673, 0.5], ["Se", "4i", 0.236, 0, 0.7351], ["Se", "8j", 0.2497, 0.3291, 0.7352]], "relaxed_in": "r²SCAN+rVV10", "starting_structure": "a calculated one from the Alexandria database"}, "values": {"filled_shells": {"Ag 4d": {"electrons_per_atom": 9.9, "centre_eV": -2.85, "lower_mark_eV": -3.4, "upper_mark_eV": -1.2}, "Ce 5d": {"electrons_per_atom": 2.1, "centre_eV": null, "lower_mark_eV": null, "upper_mark_eV": -1.2}, "Ce 4f": {"electrons_per_atom": 1.0, "centre_eV": -0.86, "lower_mark_eV": -1.8, "upper_mark_eV": -0.1}, "Se 4p": {"electrons_per_atom": 4.7, "centre_eV": -1.75, "lower_mark_eV": -3.1, "upper_mark_eV": -0.5}}, "shares_within_0.3_eV_of_the_valence_band_top_percent": {"Se 4p": 65, "Ag 4d": 18, "Ce 4f": 12, "Ce 5d": 3, "the rest": 3}, "shares_within_0.3_eV_of_the_conduction_band_bottom_percent": {"Ce 4f": 96, "Se 4p": 2, "Ce 5d": 1, "the rest": 1}, "shares_of_the_highest_filled_state_percent": {"Se 4p": 57, "Ce 4f": 24, "Ag 4d": 15, "Ce 5d": 3, "the rest": 1}, "shares_of_the_lowest_empty_state_percent": {"Ce 4f": 100}}, "ground_state": {"method": "r²SCAN+rVV10", "program": "our DFT code", "energy_above_hull_meV_per_atom": 25, "magnetic_order": "none"}, "notes_on_the_results": {"notes": ["Part of Ce 5d lies far down, among the s bands, which pull its lower mark down to −11.3 eV, and can pull its centre too, which comes out at −3.14 eV, so neither is given as a value.", "The remaining notes are on the crystal's structure and ground state.", "Its Ce comes out tetravalent, with no moment, which is doubtful in a compound without N, O, F or Cl: in our tests Ce was trivalent in all 30 such compounds that had a gap and a measured structure, though most of their formulas ask for that. So the real crystal, if it exists, may have moments on Ce, and then a narrower gap or none, whatever the method's usual error."]}, "run_times": {"this_property": ["Our DFT code, r²SCAN+rVV10 single point with density of states (12 atoms, 5×5×5 k-mesh, 800-point k-mesh for the density of states): 1.8 min on 16 vCPUs (Intel Xeon)."]}}